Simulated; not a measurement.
{"formula": "Li4Cr3Ti5O16", "space_group": "Cm", "property": "magnetic ground state among collinear orders", "method": {"name": "r²SCAN+U (U = 1 eV on Cr and 1.4 eV on Ti)", "program": "dft", "known_error": "On oxides and halides with a U in our tests, it told rightly whether a magnet has a net moment or is an antiferromagnet in 158 of 184, missed measured ordered moments by 0.3 μB on average, and gave an order to 10 of 11 that really have none. Its competing phases and elements may have used any of our builds. Put on one zero, their energies agreed within 0.13 meV per atom in nine of ten, but about one magnetic run in fifty ended in another state."}, "notes": ["The moments are spins alone, and a site's is that within a sphere whose radius is about 0.4 of its atom's shortest bond.", "A label such as Cr1 counts that element's sites, in the structure's order.", "In our tests on oxides, the gap in r²SCAN with a U missed measured ones by 0.5 eV on average, and was about as often too wide as too narrow."], "caution": "Some of these results are doubtful; see the notes after them.", "structure": {"cell": {"a": 10.144, "b": 5.839, "c": 9.449, "beta": 90.35}, "sites": [["Li", "2a", 0, 0, 0], ["Li", "2a", -0.0011, 0, 0.4991], ["Li", "2a", 0.3331, 0, 0.4006], ["Li", "2a", 0.666, 0, 0.9052], ["Cr", "2a", 0.1671, 0, 0.7181], ["Cr", "4b", 0.0833, 0.2569, 0.2187], ["Ti", "2a", 0.3284, 0, 0.0007], ["Ti", "2a", 0.6624, 0, 0.498], ["Ti", "2a", 0.8267, 0, 0.2257], ["Ti", "4b", 0.4124, 0.2374, 0.7225], ["O", "2a", -0.0009, 0, 0.8136], ["O", "2a", 0.1648, 0, 0.1014], ["O", "2a", 0.3281, 0, 0.6055], ["O", "2a", 0.4793, 0, 0.855], ["O", "2a", 0.5201, 0, 0.3471], ["O", "2a", 0.6696, 0, 0.1098], ["O", "2a", 0.8293, 0, 0.6003], ["O", "2a", 0.9977, 0, 0.3137], ["O", "4b", 0.0798, 0.2521, 0.6015], ["O", "4b", 0.2404, 0.2802, 0.3459], ["O", "4b", 0.2588, 0.2197, 0.846], ["O", "4b", 0.4128, 0.2508, 0.1031]], "relaxed_in": "r²SCAN+U (U = 1 eV on Cr and 1.4 eV on Ti)", "starting_structure": "a calculated one from the Materials Project"}, "values": {"magnetic_order": "ferrimagnetic", "kind_of_order_is_decided_in_this_method": true, "net_moment_μB_per_formula_unit": 1.0, "magnetisation_T": 0.042, "site_moments_μB": {"Cr1": [2.37, -2.37], "Cr2": [2.38, -2.38], "Ti2": [0.04, 0.01], "Ti4": 0.33}, "list_of_orders": [{"order": "the ground state's order (spins opposed in all of the Cr2–Cr2 pairs at 2.87 Å, all at 2.99 Å, half of the Cr1–Cr2 pairs at 5.01 Å and none of the Cr2–Cr2 pairs at 5.07 Å)", "energy_meV_per_magnetic_atom": -20}, {"order": "parallel spins on Cr1 and Cr2 with Ti4 opposed", "energy_meV_per_magnetic_atom": -15.6}, {"order": "spins opposed in all of the Cr2–Cr2 pairs at 2.87 Å, none at 2.99 Å, all of the Cr1–Cr2 pairs at 5.01 Å and half of the Cr2–Cr2 pairs at 5.07 Å", "energy_meV_per_magnetic_atom": -14.1}, {"order": "parallel spins", "energy_meV_per_magnetic_atom": 0}]}, "ground_state": {"method": "r²SCAN+U", "program": "dft", "energy_above_hull_meV_per_atom": 14}, "notes_on_the_results": {"notes": ["By their coarse meshes of k-points, the list's energies can be several meV off.", "Spins are opposed in all of the Cr2–Cr2 pairs at 2.84 Å and in all at 3.00 Å.", "This is the lowest state found from 15 collinear starts. The list's distances and energies, per Cr, are from rougher runs with fewer k-points, on the structure relaxed from parallel spins. With the two compared states relaxed and with the full k-points, this state lies 6.1 meV per Cr below the state whose large Cr spins are parallel. The list leaves out further states, from −14.1 up."]}}